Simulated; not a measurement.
{"material": "amorphous SiO₂/largely crystalline HfO₂ with an oxide layer of 75% Mo and 25% La", "family": "dipole layers between amorphous silica and largely crystalline hafnia", "design": {"dopant": "Mo", "codopant": "La", "share": 25}, "added_cations_1e14_per_cm2": {"La": 1.81, "Mo": 5.44}, "method": "Learned potentials made this structure. NEP89 quenched the two films, and PET-MAD relaxed them, and then, with every mass set to 25 u, melted the middle of the stack at 5000 K, held it at 3200 K for 4.5 ps, cooled it to 1400 K in 9 ps and then to 100 K, and relaxed it. r²SCAN at 500 eV (PAW, Γ point, dipole correction) then relaxed it for up to 12 steps, towards 0.12 eV/Å. Atoms tagged 0 stayed where the potentials put them, and those tagged 2 moved as one body. The undoped stacks' and crystalline oxides' values were calculated beforehand in the DFT code, with the same PAW files. A threshold shift is the vacuum step of a blank, which is the same stack with a layer of HfO₂, less this stack's.", "check_against_measurements": "This method missed its check: for six elements, differences between mean shifts were 0.32 V off, where 0.25 was allowed and predicting no change gives 0.44. That supports a large change's direction, and not its size. The other quantities are unchecked. No measured shift was compared for Mo.", "limits": "There is no silicon channel, gate metal or fixed charge, and the layer was put at the interface by hand. The potentials have no explicit long-range electrostatics. PET-MAD's energies favour large dipoles more than r²SCAN's do, so it probably exaggerates differences between layers. The slab's free faces can set its gap. The melt's height is fixed by an assumed volume for each oxide, which the added thickness mostly repeats.", "note": "This is one small glass. Its step scatters from glass to glass by 0.6 to 1.2 V, depending on the layer, so only the mean of many is a prediction. A state's shares are as the DFT code divides it among the atoms, and another division would give other shares.", "zero_of_the_shifts": "The blank only adds HfO₂ to HfO₂, which should shift nothing, yet its vacuum step lies 0.26 ± 0.05 V from that of the stack with no layer, for an unknown cause. So the zero of these shifts is unsure by about that much, and those from the blank were mostly more negative than the measured ones.", "threshold_shift_of_all_cells_V": {"mean": -0.326, "standard_error": 0.084, "cells": 125, "mean_from_the_stack_with_no_layer": -0.053}, "r2SCAN": {"vacuum_step_hafnia_less_silica_eV": -0.409, "slab_gap_eV": 2.663, "highest_filled_state_shares": {"O": 0.95, "Si": 0.0, "Hf": 0.05, "La": 0.0, "Mo": 0.0}, "lowest_empty_state_shares": {"O": 0.38, "Si": 0.0, "Hf": 0.04, "La": 0.01, "Mo": 0.57}, "threshold_shift_V": -0.387, "largest_force_left_eV_per_angstrom": 0.098, "dopants": {"La": {"effective_coordination_number": 5.47, "oxygen_bond_angstrom": 2.419, "share_of_its_oxygens_on_Si": 0.08, "share_of_its_oxygens_on_Hf": 0.38}, "Mo": {"effective_coordination_number": 4.21, "oxygen_bond_angstrom": 1.8, "share_of_its_oxygens_on_Si": 0.0, "share_of_its_oxygens_on_Hf": 0.56}}, "Si_O_Si_bridges": 48, "oxygens_on_one_Si": 0, "O_O_bonds": 0}, "structure_from_the_learned_potentials": {"cell_angstrom": [10.5, 10.5, 30.0], "elements": "O Si O O Si O O O Si O O O Si Si O O Si O O Si Si Si O O O O O O O Si Si O O Si O Si Si O Si O O O O O O O Si O O Si O Si O Si O Si O O O Si O O O Si O O Si Si O O O O O O Hf O O Hf O Hf O Hf O O Hf O O O O O O Hf O O Hf Hf O O Hf O Hf O O O O O O Hf Hf Hf O Hf O Hf Hf O Hf O O O O Hf O O O Hf Hf O O Hf O O O Hf O O Hf O O O Hf O O O La O O Mo O O O La Mo O O Mo O O O O Mo O O O O Mo O O O Mo O O O", "tags": "11101001111001111000000001101101110011010000100011111010011010010000101122212222121121212211212111112211211111222112112211221221122212111222122111111111111111111111111111111", "positions_angstrom": [[0.352, 8.387, 12.242], [9.687, 9.463, 11.792], [5.976, 6.187, 8.876], [5.727, 4.44, 7.093], [4.081, 8.192, 11.439], [9.86, 3.636, 5.694], [4.069, 10.345, 7.432], [7.503, 7.87, 10.188], [0.674, 1.566, 11.641], [6.829, 3.881, 9.462], [2.213, 4.089, 16.301], [3.89, 1.062, 5.09], [5.192, 7.603, 5.878], [6.145, 1.18, 10.672], [0.966, 4.682, 9.772], [3.231, 5.729, 8.886], [1.632, 5.972, 9.007], [2.062, 2.992, 5.442], [9.553, 6.292, 5.852], [6.739, 4.906, 8.251], [4.602, 10.347, 5.887], [10.162, 10.208, 6.32], [0.714, 2.523, 7.63], [4.682, 3.587, 5.006], [3.867, 2.398, 7.348], [8.283, 8.84, 12.449], [2.199, 1.295, 12.072], [0.279, 1.008, 5.522], [8.944, 2.357, 8.938], [8.492, 8.642, 9.143], [3.622, 2.554, 5.729], [1.306, 7.238, 9.996], [4.839, 1.537, 11.575], [6.932, 8.684, 11.48], [6.201, 0.14, 6.054], [4.479, 6.776, 8.721], [1.281, 7.203, 11.612], [0.578, 1.399, 10.039], [4.22, 1.172, 8.374], [3.195, 0.993, 9.62], [7.399, 4.626, 5.118], [4.439, 8.884, 5.18], [8.222, 4.952, 7.565], [5.248, 6.187, 5.083], [5.685, 1.309, 9.098], [1.017, 6.368, 7.559], [5.783, 4.693, 5.501], [9.318, 7.638, 8.187], [0.374, 5.857, 12.029], [0.1, 4.476, 11.145], [3.608, 9.713, 11.597], [3.45, 0.772, 11.218], [10.15, 0.445, 12.258], [8.778, 4.847, 6.018], [6.546, 10.155, 10.982], [7.301, 9.563, 6.557], [8.658, 9.953, 5.778], [0.384, 3.124, 11.986], [4.355, 5.326, 15.242], [10.303, 7.266, 6.943], [7.443, 2.067, 11.058], [10.142, 0.188, 7.874], [4.367, 7.405, 7.248], [8.12, 3.16, 10.078], [7.586, 9.566, 8.16], [0.325, 8.695, 6.289], [10.347, 1.604, 8.641], [0.586, 2.57, 6.014], [9.024, 4.319, 10.776], [6.732, 8.081, 6.155], [9.474, 9.453, 10.177], [4.264, 7.892, 9.863], [8.76, 9.464, 22.98], [5.26, 6.742, 23.179], [1.761, 8.216, 24.565], [5.221, 5.254, 19.4], [3.502, 1.82, 24.989], [0.007, 0.379, 23.459], [5.254, 4.212, 22.983], [0.007, 5.628, 23.466], [4.519, 8.212, 16.142], [5.263, 8.215, 24.57], [3.556, 5.361, 21.386], [8.884, 2.941, 16.323], [7.008, 0.378, 23.466], [8.517, 2.564, 19.403], [7.006, 1.817, 24.994], [10.448, 5.379, 21.355], [0.01, 9.511, 24.932], [1.758, 6.741, 23.177], [6.856, 2.627, 21.321], [8.85, 4.103, 20.838], [1.757, 1.492, 23.173], [6.916, 7.307, 14.785], [8.754, 2.964, 24.57], [9.379, 8.969, 17.278], [3.413, 9.646, 18.09], [7.902, 4.638, 14.168], [5.222, 9.298, 20.856], [5.76, 0.196, 19.335], [1.755, 2.964, 24.566], [7.014, 9.511, 24.942], [0.145, 2.892, 20.72], [1.87, 9.808, 16.156], [3.51, 7.072, 24.989], [10.4, 0.169, 21.225], [3.58, 0.072, 21.357], [5.173, 3.894, 20.878], [1.914, 9.429, 20.847], [3.561, 6.66, 19.74], [0.007, 1.817, 24.99], [3.508, 5.628, 23.464], [8.759, 6.742, 23.178], [10.248, 1.313, 19.415], [1.802, 4.027, 20.896], [8.757, 1.495, 23.177], [0.075, 6.729, 19.5], [8.842, 5.471, 19.358], [3.512, 9.514, 24.941], [0.012, 7.069, 24.993], [7.04, 5.276, 21.235], [8.748, 9.219, 20.854], [5.266, 9.462, 22.984], [5.258, 1.491, 23.18], [5.258, 7.824, 19.39], [8.761, 8.215, 24.567], [7.008, 5.627, 23.467], [1.702, 5.409, 19.48], [0.306, 7.501, 17.548], [3.508, 0.378, 23.463], [6.998, 4.26, 24.944], [1.764, 9.463, 22.979], [3.185, 1.744, 17.149], [5.254, 2.966, 24.569], [7.027, 0.123, 21.387], [6.623, 6.428, 17.451], [6.985, 6.628, 19.588], [8.749, 4.214, 22.986], [7.012, 7.068, 24.995], [1.755, 4.213, 22.983], [2.416, 7.919, 17.057], [0.0, 4.26, 24.94], [3.503, 4.263, 24.941], [0.029, 0.065, 17.716], [4.4, 3.989, 17.413], [2.849, 7.295, 12.076], [1.715, 0.511, 19.45], [7.546, 3.149, 15.052], [0.693, 2.163, 15.071], [3.406, 6.334, 17.691], [6.019, 3.198, 15.951], [9.291, 6.697, 14.268], [6.22, 7.774, 16.316], [0.038, 8.157, 20.911], [3.515, 8.114, 21.194], [6.949, 1.452, 19.866], [7.067, 8.071, 21.071], [5.871, 2.702, 19.084], [8.469, 0.151, 19.349], [1.972, 7.993, 19.253], [2.24, 0.352, 17.572], [5.584, 7.997, 12.096], [1.953, 7.002, 15.23], [7.251, 9.102, 16.933], [8.701, 7.98, 19.066], [0.266, 3.307, 16.23], [7.564, 1.822, 14.0], [9.461, 8.483, 15.423], [3.442, 3.032, 20.377], [2.636, 5.324, 14.977], [2.343, 4.708, 13.428], [0.553, 2.684, 17.932], [10.453, 4.943, 15.494]]}, "structure_after_r2SCAN": {"cell_angstrom": [10.5, 10.5, 30.0], "elements": "O Si O O Si O O O Si O O O Si Si O O Si O O Si Si Si O O O O O O O Si Si O O Si O Si Si O Si O O O O O O O Si O O Si O Si O Si O Si O O O Si O O O Si O O Si Si O O O O O O Hf O O Hf O Hf O Hf O O Hf O O O O O O Hf O O Hf Hf O O Hf O Hf O O O O O O Hf Hf Hf O Hf O Hf Hf O Hf O O O O Hf O O O Hf Hf O O Hf O O O Hf O O Hf O O O Hf O O O La O O Mo O O O La Mo O O Mo O O O O Mo O O O O Mo O O O Mo O O O", "tags": "11101001111001111000000001101101110011010000100011111010011010010000101122212222121121212211212111112211211111222112112211221221122212111222122111111111111111111111111111111", "positions_angstrom": [[0.357, 8.357, 12.202], [9.696, 9.452, 11.793], [5.979, 6.191, 8.864], [5.727, 4.44, 7.093], [4.1, 8.202, 11.436], [9.86, 3.636, 5.694], [4.069, 10.345, 7.432], [7.518, 7.863, 10.196], [0.694, 1.554, 11.648], [6.841, 3.894, 9.469], [2.514, 3.841, 16.155], [3.89, 1.062, 5.09], [5.192, 7.603, 5.878], [6.159, 1.173, 10.653], [0.986, 4.66, 9.749], [3.241, 5.719, 8.871], [1.644, 5.959, 8.996], [2.062, 2.992, 5.442], [9.553, 6.292, 5.852], [6.739, 4.906, 8.251], [4.602, 10.347, 5.887], [10.162, 10.208, 6.32], [0.714, 2.523, 7.63], [4.682, 3.587, 5.006], [3.867, 2.398, 7.348], [8.286, 8.89, 12.441], [2.222, 1.301, 12.06], [0.279, 1.008, 5.522], [8.942, 2.361, 8.913], [8.495, 8.643, 9.149], [3.622, 2.554, 5.729], [1.314, 7.222, 9.98], [4.861, 1.538, 11.562], [6.948, 8.693, 11.486], [6.201, 0.14, 6.054], [4.479, 6.776, 8.721], [1.31, 7.195, 11.593], [0.572, 1.412, 10.042], [4.22, 1.172, 8.374], [3.198, 1.003, 9.616], [7.399, 4.626, 5.118], [4.439, 8.884, 5.18], [8.222, 4.952, 7.565], [5.248, 6.187, 5.083], [5.69, 1.318, 9.08], [1.017, 6.368, 7.559], [5.783, 4.693, 5.501], [9.318, 7.638, 8.187], [0.456, 5.816, 12.022], [0.14, 4.447, 11.129], [3.613, 9.716, 11.569], [3.47, 0.778, 11.212], [10.189, 0.424, 12.261], [8.778, 4.847, 6.018], [6.541, 10.141, 10.93], [7.301, 9.563, 6.557], [8.658, 9.953, 5.778], [0.403, 3.112, 11.997], [4.721, 5.004, 15.115], [10.303, 7.266, 6.943], [7.46, 2.056, 11.032], [10.142, 0.188, 7.874], [4.367, 7.405, 7.248], [8.132, 3.16, 10.067], [7.586, 9.566, 8.16], [0.325, 8.695, 6.289], [10.347, 1.604, 8.641], [0.586, 2.57, 6.014], [9.06, 4.307, 10.76], [6.732, 8.081, 6.155], [9.487, 9.455, 10.172], [4.274, 7.89, 9.86], [9.192, 9.26, 22.887], [5.692, 6.537, 23.086], [2.193, 8.011, 24.472], [5.651, 5.063, 19.298], [3.934, 1.616, 24.896], [0.439, 0.175, 23.366], [5.685, 4.008, 22.889], [0.439, 5.424, 23.373], [4.889, 8.022, 16.099], [5.694, 8.011, 24.476], [3.984, 5.157, 21.292], [9.223, 2.527, 16.149], [7.44, 0.173, 23.373], [8.931, 2.361, 19.305], [7.438, 1.613, 24.901], [10.877, 5.175, 21.263], [0.442, 9.306, 24.839], [2.19, 6.537, 23.084], [7.308, 2.437, 21.247], [9.266, 3.887, 20.743], [2.189, 1.287, 23.08], [7.226, 7.156, 14.7], [9.186, 2.76, 24.477], [9.768, 8.752, 17.202], [3.824, 9.422, 18.013], [8.11, 4.353, 14.191], [5.65, 9.106, 20.753], [6.229, -0.032, 19.234], [2.186, 2.759, 24.473], [7.445, 9.307, 24.849], [0.576, 2.698, 20.593], [2.257, 9.522, 16.059], [3.942, 6.867, 24.896], [10.824, -0.027, 21.13], [4.007, -0.121, 21.248], [5.617, 3.696, 20.772], [2.34, 9.23, 20.742], [3.995, 6.457, 19.652], [0.438, 1.612, 24.897], [3.94, 5.424, 23.371], [9.191, 6.538, 23.085], [10.661, 1.106, 19.316], [2.224, 3.839, 20.801], [9.189, 1.29, 23.084], [0.493, 6.522, 19.425], [9.265, 5.258, 19.273], [3.944, 9.309, 24.847], [0.443, 6.865, 24.9], [7.458, 5.075, 21.139], [9.173, 9.022, 20.768], [5.697, 9.258, 22.891], [5.69, 1.286, 23.087], [5.682, 7.628, 19.297], [9.193, 8.011, 24.474], [7.439, 5.422, 23.374], [2.12, 5.203, 19.381], [0.702, 7.28, 17.469], [3.939, 0.173, 23.37], [7.43, 4.055, 24.85], [2.196, 9.258, 22.886], [3.548, 1.491, 17.011], [5.686, 2.761, 24.475], [7.456, -0.064, 21.298], [7.111, 6.294, 17.364], [7.409, 6.431, 19.502], [9.18, 4.01, 22.892], [7.444, 6.863, 24.901], [2.186, 4.008, 22.89], [2.804, 7.655, 16.958], [0.432, 4.055, 24.846], [3.935, 4.058, 24.847], [0.448, -0.179, 17.627], [4.655, 3.692, 17.403], [2.869, 7.297, 12.061], [2.123, 0.312, 19.337], [7.782, 2.829, 15.021], [1.09, 1.867, 14.938], [3.804, 6.085, 17.604], [6.34, 2.886, 16.041], [9.52, 6.384, 14.283], [6.603, 7.628, 16.261], [0.461, 7.96, 20.827], [3.938, 7.92, 21.092], [7.375, 1.253, 19.781], [7.49, 7.875, 20.98], [6.269, 2.505, 19.036], [8.902, -0.059, 19.252], [2.383, 7.775, 19.167], [2.635, 0.084, 17.463], [5.595, 8.01, 12.097], [2.337, 6.718, 15.159], [7.635, 8.973, 16.831], [9.12, 7.779, 18.99], [0.589, 3.004, 16.08], [7.645, 1.567, 13.896], [9.796, 8.203, 15.362], [3.859, 2.896, 20.168], [3.008, 5.051, 14.844], [2.66, 4.536, 13.262], [0.891, 2.47, 17.794], [10.715, 4.631, 15.368]]}, "run_times": ["melt and quench of 2 cells with the learned potential PET-MAD, 64 runs (173 atoms): 2,351 to 5,609 s each on 4 vCPUs (AMD EPYC, Intel Xeon).", "r²SCAN relaxation, 127 runs (173 atoms): 161 to 933 s each on 16 vCPUs (AMD EPYC, Intel Xeon).", "HSE06 single point, 4 runs (173 atoms): 524 to 1,061 s each on 16 vCPUs (AMD EPYC, Intel Xeon)."]}